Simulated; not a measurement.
{"material": "amorphous SiO₂/largely crystalline HfO₂ with an oxide layer of Nb, at 3.6×10¹⁴ cations/cm²", "family": "thinner and thicker dipole layers between amorphous silica and largely crystalline hafnia", "design": {"dopant": "Nb", "codopant": null, "share": 50, "cations": 4}, "added_cations_1e14_per_cm2": {"Nb": 3.63}, "method": "Learned potentials made this structure. NEP89 quenched the two films, and PET-MAD relaxed them, and then, with every mass set to 25 u, melted the middle of the stack at 5000 K, held it at 3200 K for 4.5 ps, cooled it to 1400 K in 9 ps and then to 100 K, and relaxed it. r²SCAN at 500 eV (PAW, Γ point, dipole correction) then relaxed it for up to 12 steps, towards 0.12 eV/Å. Atoms tagged 0 stayed where the potentials put them, and those tagged 2 moved as one body. The undoped stacks' and crystalline oxides' values were calculated beforehand in the DFT code, with the same PAW files. A threshold shift is the vacuum step of a blank, which is the same stack with a layer of HfO₂, less this stack's. The blank's layer has as many cations as this one. What HSE06 adds to the blank is taken from a blank with eight. No cell was tested for whether bonds still join the silica to the hafnia.", "check_against_measurements": "At this dose the method failed its check. With La, Al and Y, mean shifts from the blank were 0.165 V off, where predicting no shift gives 0.166, though the three came out in the measured order. From the stack with no layer, which wasn't the check's zero, they were 0.05 V off. The measured values were interpolated or scaled from other doses, and the other elements and quantities are unchecked at this one. No measured shift was compared for Nb.", "limits": "There is no silicon channel, gate metal or fixed charge, and the layer was put at the interface by hand. The potentials have no explicit long-range electrostatics. PET-MAD's energies favour large dipoles more than r²SCAN's do, so it probably exaggerates differences between layers. The slab's free faces can set its gap. The melt's height is fixed by an assumed volume for each oxide, which the added thickness mostly repeats.", "note": "This is one small glass. Its step scatters from glass to glass by 0.6 to 1.2 V, depending on the layer, so only the mean of many is a prediction. A state's shares are as the DFT code divides it among the atoms, and another division would give other shares.", "zero_of_the_shifts": "The blank only adds HfO₂ to HfO₂, which should shift nothing, yet its vacuum step lies 0.21 ± 0.05 V from that of the stack with no layer, for an unknown cause. So the zero of these shifts is unsure by about that much, and those from the blank were mostly more negative than the measured ones.", "threshold_shift_of_all_cells_V": {"mean": -0.245, "standard_error": 0.067, "cells": 128, "mean_from_the_stack_with_no_layer": -0.032}, "r2SCAN": {"vacuum_step_hafnia_less_silica_eV": -0.423, "slab_gap_eV": 2.566, "highest_filled_state_shares": {"O": 0.93, "Si": 0.0, "Hf": 0.07, "Nb": 0.0}, "lowest_empty_state_shares": {"O": 0.34, "Si": 0.02, "Hf": 0.07, "Nb": 0.56}, "threshold_shift_V": -1.087, "largest_force_left_eV_per_angstrom": 0.071, "dopants": {"Nb": {"effective_coordination_number": 4.59, "oxygen_bond_angstrom": 1.907, "share_of_its_oxygens_on_Si": 0.32, "share_of_its_oxygens_on_Hf": 0.68}}, "Si_O_Si_bridges": 41, "oxygens_on_one_Si": 14, "O_O_bonds": 0}, "structure_from_the_learned_potentials": {"cell_angstrom": [10.5, 10.5, 28.0], "elements": "O O O O O O Si O Si Si Si O O O O O Si Si Si O O O O O O Si Si Si O O O Si O O O O Si O O O O Si O O O O Si Si O O Si Si O O Si O O O O O Si Si Si Si O O O Si O O O Si O O Hf O O Hf O Hf O O O Hf O Hf O O O O Hf O Hf Hf Hf Hf O O O O O O Hf O O O Hf O Hf O O O O Hf O O Hf Hf O O O Hf O O Hf O Hf O O O Hf Hf O O O Hf Hf O O O O Hf O O O Nb O O O O O Nb O O O Nb O Nb", "tags": "10111001101101000101001001100010000101111001000010001111001111100101010121112212222122111221211121121122211112112222121221122112211122122111222111111111111111", "positions_angstrom": [[7.93, 2.663, 9.689], [5.072, 6.774, 6.413], [5.527, 6.248, 9.932], [9.525, 5.884, 12.203], [0.729, 9.902, 9.899], [7.881, 7.636, 6.076], [1.552, 8.604, 6.418], [6.166, 0.02, 18.361], [4.525, 5.08, 9.517], [4.148, 9.952, 6.251], [6.714, 3.355, 10.462], [3.303, 4.939, 10.601], [2.979, 3.093, 6.32], [3.328, 2.574, 12.193], [3.766, 5.393, 8.143], [9.77, 1.144, 8.508], [4.413, 2.364, 6.552], [8.226, 10.39, 11.499], [8.202, 1.289, 8.912], [2.338, 3.963, 14.298], [1.189, 4.68, 7.902], [5.832, 3.13, 6.244], [4.816, 0.585, 12.796], [2.469, 7.542, 7.283], [9.342, 5.638, 5.355], [2.424, 6.288, 10.846], [4.475, 1.575, 11.588], [9.357, 4.074, 5.802], [6.7, 7.83, 8.268], [0.802, 9.751, 7.282], [1.231, 6.499, 9.788], [0.252, 5.694, 8.763], [4.373, 0.968, 5.704], [9.897, 6.681, 7.763], [2.63, 5.498, 5.82], [7.977, 6.95, 10.323], [3.447, 0.871, 8.705], [9.03, 0.897, 14.656], [9.614, 0.852, 11.561], [5.562, 3.861, 9.443], [9.172, 9.024, 11.433], [7.42, 2.819, 6.524], [1.883, 1.278, 8.522], [4.802, 3.01, 14.322], [0.444, 3.66, 5.714], [4.423, 2.023, 8.14], [1.805, 4.212, 6.445], [0.62, 0.262, 8.521], [5.913, 2.323, 11.394], [3.784, 10.035, 7.844], [9.432, 7.019, 6.223], [6.34, 7.835, 6.69], [7.391, 10.421, 12.871], [9.666, 4.987, 9.74], [6.538, 7.47, 9.827], [3.499, 7.48, 10.741], [8.34, 2.939, 5.116], [7.462, 1.465, 7.457], [5.861, 8.545, 10.879], [3.872, 0.803, 10.283], [3.288, 2.763, 13.816], [8.652, 5.59, 10.845], [4.612, 8.008, 11.825], [3.541, 6.37, 6.868], [8.438, 3.956, 7.2], [7.642, 0.147, 9.964], [2.795, 9.296, 5.546], [9.374, 2.44, 14.898], [5.598, 9.187, 6.126], [7.469, 4.549, 11.27], [0.24, 7.899, 5.679], [10.497, 9.986, 11.323], [7.699, 3.039, 20.866], [7.514, 5.669, 14.247], [1.805, 6.178, 18.857], [5.252, 7.085, 13.022], [7.699, 10.04, 20.867], [3.86, 1.286, 21.363], [9.072, 5.017, 19.214], [1.195, 6.534, 22.459], [7.743, 1.288, 22.824], [10.227, 6.536, 21.065], [10.226, 3.036, 21.067], [2.169, 2.795, 18.836], [2.49, 4.785, 22.835], [1.196, 3.034, 22.459], [1.044, 4.416, 18.17], [7.933, 8.325, 14.88], [8.792, 8.271, 19.203], [7.742, 4.787, 22.822], [6.45, 3.034, 22.453], [2.631, 5.954, 16.722], [9.113, 4.786, 21.351], [9.767, 8.269, 16.279], [6.108, 7.172, 14.826], [8.051, 10.2, 18.746], [0.049, 1.285, 22.879], [0.287, 2.509, 15.714], [6.305, 6.068, 18.571], [5.303, 1.284, 22.884], [0.845, 7.536, 17.647], [0.955, 9.605, 16.274], [1.196, 10.034, 22.459], [0.048, 4.786, 22.881], [2.449, 6.538, 20.877], [2.739, 2.772, 16.838], [6.209, 3.426, 15.607], [0.094, 7.789, 14.413], [1.532, 4.36, 16.064], [10.225, 10.035, 21.068], [3.547, 8.956, 12.633], [1.132, 1.27, 18.241], [4.974, 10.035, 21.072], [6.449, 6.534, 22.452], [2.49, 1.288, 22.836], [5.302, 8.284, 22.884], [3.988, 10.127, 14.241], [9.113, 1.285, 21.351], [8.983, 1.218, 19.263], [2.448, 3.04, 20.876], [7.7, 6.539, 20.866], [4.624, 5.918, 17.574], [5.687, 9.256, 14.708], [2.49, 8.287, 22.833], [3.862, 8.285, 21.362], [3.385, 7.544, 18.614], [4.884, 1.159, 17.559], [5.302, 4.785, 22.884], [7.742, 8.286, 22.821], [8.22, 3.309, 15.62], [2.691, 8.354, 16.866], [1.56, 1.009, 16.371], [0.048, 8.284, 22.881], [4.974, 3.035, 21.072], [1.819, 6.462, 12.376], [6.45, 10.034, 22.453], [9.113, 8.285, 21.351], [5.602, 5.353, 15.866], [3.783, 1.534, 19.157], [3.48, 10.351, 16.582], [4.974, 6.534, 21.07], [3.86, 4.784, 21.363], [2.448, 10.041, 20.877], [8.615, 6.789, 16.976], [5.512, 3.043, 17.352], [8.102, 6.45, 18.753], [8.575, 9.837, 16.739], [3.481, 4.86, 19.086], [2.738, 1.311, 14.482], [2.752, 8.353, 14.806], [10.439, 5.332, 15.258], [9.204, 5.119, 13.895], [6.328, 1.057, 15.659], [1.043, 9.617, 12.494], [9.504, 3.295, 13.49], [7.473, 10.241, 14.838], [4.726, 7.608, 16.418], [1.566, 8.043, 13.37]]}, "structure_after_r2SCAN": {"cell_angstrom": [10.5, 10.5, 28.0], "elements": "O O O O O O Si O Si Si Si O O O O O Si Si Si O O O O O O Si Si Si O O O Si O O O O Si O O O O Si O O O O Si Si O O Si Si O O Si O O O O O Si Si Si Si O O O Si O O O Si O O Hf O O Hf O Hf O O O Hf O Hf O O O O Hf O Hf Hf Hf Hf O O O O O O Hf O O O Hf O Hf O O O O Hf O O Hf Hf O O O Hf O O Hf O Hf O O O Hf Hf O O O Hf Hf O O O O Hf O O O Nb O O O O O Nb O O O Nb O Nb", "tags": "10111001101101000101001001100010000101111001000010001111001111100101010121112212222122111221211121121122211112112222121221122112211122122111222111111111111111", "positions_angstrom": [[7.929, 2.669, 9.668], [5.072, 6.774, 6.413], [5.523, 6.247, 9.929], [9.402, 5.831, 12.286], [0.751, 9.895, 9.886], [7.881, 7.636, 6.076], [1.552, 8.604, 6.418], [6.182, 0.092, 18.283], [4.517, 5.088, 9.525], [4.148, 9.952, 6.251], [6.7, 3.345, 10.434], [3.297, 4.968, 10.606], [2.979, 3.093, 6.32], [3.344, 2.576, 12.133], [3.766, 5.393, 8.143], [9.77, 1.144, 8.508], [4.413, 2.364, 6.552], [8.233, 10.355, 11.458], [8.202, 1.289, 8.912], [2.385, 3.999, 14.238], [1.189, 4.68, 7.902], [5.832, 3.13, 6.244], [4.829, 0.577, 12.763], [2.469, 7.542, 7.283], [9.342, 5.638, 5.355], [2.418, 6.323, 10.829], [4.481, 1.555, 11.561], [9.357, 4.074, 5.802], [6.7, 7.83, 8.268], [0.802, 9.751, 7.282], [1.234, 6.517, 9.758], [0.252, 5.694, 8.763], [4.373, 0.968, 5.704], [9.897, 6.681, 7.763], [2.63, 5.498, 5.82], [7.967, 6.935, 10.329], [3.447, 0.871, 8.705], [9.125, 0.745, 14.531], [9.606, 0.835, 11.512], [5.55, 3.867, 9.423], [9.197, 9.001, 11.382], [7.42, 2.819, 6.524], [1.883, 1.278, 8.522], [4.845, 3.02, 14.228], [0.444, 3.66, 5.714], [4.423, 2.023, 8.14], [1.805, 4.212, 6.445], [0.62, 0.262, 8.521], [5.919, 2.292, 11.346], [3.784, 10.035, 7.844], [9.432, 7.019, 6.223], [6.34, 7.835, 6.69], [7.384, 10.37, 12.805], [9.675, 5.0, 9.765], [6.535, 7.467, 9.829], [3.483, 7.518, 10.679], [8.34, 2.939, 5.116], [7.462, 1.465, 7.457], [5.855, 8.555, 10.857], [3.879, 0.771, 10.265], [3.309, 2.78, 13.756], [8.635, 5.577, 10.867], [4.595, 8.011, 11.791], [3.541, 6.37, 6.868], [8.438, 3.956, 7.2], [7.639, 0.13, 9.93], [2.795, 9.296, 5.546], [9.491, 2.284, 14.672], [5.598, 9.187, 6.126], [7.446, 4.525, 11.264], [0.24, 7.899, 5.679], [10.509, 9.983, 11.304], [7.705, 3.023, 20.784], [7.345, 5.42, 14.325], [1.759, 6.186, 18.795], [5.215, 7.015, 12.936], [7.705, 10.024, 20.785], [3.866, 1.269, 21.282], [9.092, 4.992, 19.14], [1.201, 6.518, 22.377], [7.749, 1.271, 22.742], [10.233, 6.52, 20.983], [10.232, 3.02, 20.985], [2.231, 2.83, 18.763], [2.496, 4.769, 22.753], [1.202, 3.018, 22.377], [1.05, 4.42, 18.089], [7.899, 8.208, 14.841], [8.806, 8.254, 19.107], [7.748, 4.771, 22.74], [6.456, 3.018, 22.371], [2.582, 5.99, 16.67], [9.119, 4.77, 21.269], [9.799, 8.261, 16.275], [6.048, 7.134, 14.757], [8.045, 10.192, 18.682], [0.055, 1.269, 22.798], [0.316, 2.461, 15.61], [6.332, 6.063, 18.426], [5.309, 1.268, 22.803], [0.844, 7.577, 17.637], [0.976, 9.633, 16.25], [1.202, 10.018, 22.378], [0.054, 4.77, 22.799], [2.455, 6.522, 20.796], [2.781, 2.818, 16.752], [6.254, 3.643, 15.388], [0.142, 7.794, 14.432], [1.55, 4.363, 15.994], [10.231, 10.018, 20.986], [3.555, 8.961, 12.616], [1.192, 1.305, 18.18], [4.98, 10.019, 20.99], [6.455, 6.518, 22.371], [2.496, 1.272, 22.754], [5.308, 8.268, 22.802], [4.037, 10.139, 14.234], [9.119, 1.269, 21.27], [9.007, 1.186, 19.173], [2.454, 3.023, 20.794], [7.706, 6.523, 20.784], [4.584, 5.973, 17.557], [5.702, 9.163, 14.562], [2.496, 8.271, 22.751], [3.868, 8.268, 21.28], [3.376, 7.542, 18.587], [4.962, 1.256, 17.44], [5.308, 4.769, 22.802], [7.748, 8.27, 22.739], [8.28, 3.231, 15.238], [2.724, 8.414, 16.847], [1.607, 1.019, 16.323], [0.054, 8.268, 22.799], [4.98, 3.019, 20.99], [1.804, 6.499, 12.345], [6.456, 10.018, 22.372], [9.119, 8.269, 21.269], [5.36, 5.398, 15.774], [3.851, 1.589, 19.046], [3.526, 10.394, 16.515], [4.98, 6.518, 20.988], [3.866, 4.768, 21.281], [2.454, 10.025, 20.795], [8.708, 6.715, 16.914], [5.708, 3.074, 17.146], [8.13, 6.425, 18.676], [8.541, 9.797, 16.656], [3.474, 4.857, 19.012], [2.769, 1.34, 14.423], [2.775, 8.392, 14.788], [10.384, 5.26, 15.163], [9.11, 4.895, 13.908], [6.294, 0.902, 15.521], [1.044, 9.641, 12.489], [9.724, 3.184, 13.308], [7.484, 10.15, 14.784], [4.718, 7.68, 16.404], [1.582, 8.071, 13.367]]}, "run_times": ["melt and quench of 2 cells with the learned potential PET-MAD, 64 runs (158 atoms): 1,985 to 5,702 s each on 4 vCPUs (AMD EPYC, Intel Xeon).", "r²SCAN relaxation, 128 runs (158 atoms): 85 to 743 s each on 16 vCPUs (AMD EPYC, Intel Xeon).", "HSE06 single point, 4 runs (158 atoms): 402 to 542 s each on 16 vCPUs (AMD EPYC)."]}